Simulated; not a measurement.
{"formula": "AgAuTe4", "space_group": "P2/c", "property": "relaxed structure and ground state", "method": {"name": "r²SCAN-L", "program": "VASP 6.6.1", "in_general": "The crystal is relaxed with density functional theory in VASP, a plane-wave PAW code, using r²SCAN-L, a meta-GGA functional that takes the density's Laplacian in place of the orbitals' kinetic energy, with spin. DFT starts from a learned potential's guess (PET-MAD or PET-OMat) where that lies near the starting structure, and from the starting structure too where the guess goes far. A few collinear magnetic orders are tried wherever a moment survives, and the relaxation keeps the starting symmetry unless such an order lowers it. All this is at 0 K, for perfectly ordered crystals, without zero-point energy, spin–orbit coupling, a Hubbard U or long-range dispersion forces. VASP gives the energies, forces and stresses, and our own optimiser moves the atoms and the cell, with the stress corrected for the finite cutoff. With moments it converges badly in VASP at these settings. In our tests on 16 small magnets a tenth of its runs failed, and only four crystals had a result after four or more hours on 16 CPUs. Four elements that it doesn't take here converged in it to energies that seem too low by over 0.1 eV per atom, and a compound could do the same.", "caveats": ["In our tests this functional took one or more elements, which it isn't run on, to energies that seem too low by over 0.1 eV per atom. A compound could do the same."]}, "structure": {"cell": {"a": 9.032, "b": 4.647, "c": 10.271, "beta": 123.7}, "sites": [["Ag", "2e", 0, 0.0212, 0.25], ["Au", "2b", 0.5, 0.5, 0], ["Te", "4g", 0.206, 0.4611, 0.2059], ["Te", "4g", 0.3048, 0.1114, 0.0432]], "relaxed_in": "r²SCAN-L", "starting_structure": "a measured one from the Crystallography Open Database", "before_relaxation": {"space_group": "P2/c", "cell": {"a": 8.864, "b": 4.478, "c": 10.178, "beta": 124.44}, "sites": [["Ag", "2e", 0, 0.0182, 0.25], ["Au", "2b", 0.5, 0.5, 0], ["Te", "4g", 0.2014, 0.4722, 0.2011], ["Te", "4g", 0.3089, 0.0955, 0.0455]]}}, "values": {"volume_Å3_per_atom": 29.89, "density_g_per_cm3": 7.55, "formation_energy_eV_per_atom": -0.075, "band_gap_eV": 0.0, "magnetic_order": "none"}, "measured": ["Measured at an unlisted temperature: a = 8.864 Å, b = 4.478 Å, c = 10.178 Å and β = 124.44° (TMPM. Tschermaks Mineralogische und Petrographische Mitteilungen 33, 203, 1984; COD 1509207). The relaxed volume is 7.6% larger. In the measured cell, the relaxed fractional coordinates put every atom within 0.08 Å of its measured place."], "notes_on_the_results": {"notes": ["Relaxed AgAuTe₄: space group P2/c, 12 atoms in the primitive cell, 29.89 Å³ per atom, 7.55 g/cm³", "Neighbours: Ag has 6 Te (2 at 2.80, 2 at 2.96 and 2 at 3.37 Å) [AgTe₆ octahedron, uneven bonds, angles 72 to 108°]. Au has 6 Te (2 at 2.70, 2 at 2.73 and 2 at 3.50 Å) [AuTe₄ square, angles 84 to 96°]. Te1 has 1 Au at 2.70 Å, 1 Te at 2.81 Å and 2 Ag at 2.96 and 3.37 Å. Te2 has 2 Au at 2.73 and 3.50 Å, 1 Ag at 2.80 Å and 1 Te at 2.81 Å.", "Formation energy: −0.075 eV per atom, from fcc Ag (space group Fm-3m), fcc Au (space group Fm-3m) and trigonal Te (space group P3_121).", "Magnetism: no moments. No lower state came from starting with parallel spins.", "Band gap (r²SCAN-L): none, as the valence and conduction bands overlap, by at least 0.14 eV. The density of states at the Fermi level, averaged over about 0.1 eV, is 0.04 per eV per atom."]}, "run_times": {"this_calculation": ["VASP, r²SCAN-L single point (12 atoms, 16 k-points, spin-polarised, light settings): 3.7 min on 4 vCPUs (AMD EPYC).", "VASP, r²SCAN-L single point, 4 runs (12 atoms): from 2.2 min (72 k-points, light settings) to 12 min (96 k-points) on 16 vCPUs, summing to 31 min.", "The learned potential PET-OMat, finite-difference Hessian to precondition DFT's relaxation, 2 runs (12 atoms): 11 to 14 s each on 4 vCPUs (AMD EPYC).", "VASP, r²SCAN-L relaxation, 2 runs (12 atoms): 9.3 min (32 k-points, 4 steps) and 18 min (60 k-points, 3 steps) on 16 vCPUs.", "VASP, r²SCAN-L single point with band energies (12 atoms, 140 k-points, bands at 514 k-points): 64 min on 16 vCPUs (Intel Xeon).", "Together these used 33 vCPU-hours."]}}